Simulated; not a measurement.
{"formula": "Cs3Eu2Cl7", "space_group": "I4/mmm", "property": "electric field gradients and quadrupole couplings", "method": {"name": "r²SCAN+rVV10", "program": "dft", "known_error": "In our tests on 74 crystals, none a known magnet or with a U, 83 quadrupole couplings lay typically 10% from the measured ones, but small ones can be far off, and in four salts with nearly degenerate d orbitals Fe's Mössbauer splittings were mostly 1.6 to 3 times too large."}, "notes": ["The gradients are for atoms at rest. Vzz is the tensor's principal value of largest size. A coupling is the size of eQVzz/h, for the isotope's tabulated quadrupole moment Q (Stone, IAEA, INDC(NDS)-0833, 2021). A site's number counts its element's sites in the structure's order.", "Spin–orbit coupling is left out, which can move the gradients at and beside Eu. In our tests it moved some heavy elements' by next to nothing, and Bi's in Bi₂Se₃ by over half.", "We haven't compared a gradient at Eu with measurement, so the known error doesn't cover it.", "The gradients are those of the magnetic state, whose order, uneven filling of the orbitals or slight distortion can give a site a gradient or an asymmetry that the structure's symmetry forbids. Where it makes a site's atoms differ, the largest is given. An NQR line leaves out the hyperfine field of that order, which would split it.", "The remaining notes are on the crystal's structure and ground state.", "r²SCAN can make the volume of a compound of divalent Eu 5% too small.", "r²SCAN puts europium's filled 4f states too high, so the real gap may be much wider than r²SCAN's.", "r²SCAN+rVV10 can choose the wrong magnetic order, or give one to a crystal that really has none."], "caution": "The crystal's structure or ground state is in some doubt; see the notes after the results.", "structure": {"cell": {"a": 5.559, "c": 28.191}, "sites": [["Cs", "2a", 0, 0, 0], ["Cs", "4e", 0, 0, 0.1813], ["Eu", "4e", 0, 0, 0.4], ["Cl", "2b", 0, 0, 0.5], ["Cl", "4e", 0, 0, 0.3008], ["Cl", "8g", 0, 0.5, 0.0952]], "relaxed_in": "r²SCAN+rVV10", "starting_structure": "a guess, made by putting other elements into another crystal's structure, and relaxing or resizing it with learned potentials"}, "values": {"sites": {"Cs1": {"Vzz_1e21_V_per_m2": 1.2, "asymmetry": 0.0, "isotope": "133Cs", "quadrupole_coupling_size_MHz": 0.099, "highest_NQR_line_MHz": 0.021}, "Cs2": {"Vzz_1e21_V_per_m2": -4.29, "asymmetry": 0.0, "isotope": "133Cs", "quadrupole_coupling_size_MHz": 0.355, "highest_NQR_line_MHz": 0.076}, "Eu": {"Vzz_1e21_V_per_m2": -1.82, "asymmetry": 0.0, "isotope": "151Eu", "quadrupole_coupling_size_MHz": 39.8, "highest_NQR_line_MHz": 11.9}, "Cl1": {"Vzz_1e21_V_per_m2": 1.77, "asymmetry": 0.0, "Vzz_axis": "along c (towards a neighbouring Eu)", "isotope": "35Cl", "quadrupole_coupling_size_MHz": 3.5, "highest_NQR_line_MHz": 1.75}, "Cl2": {"Vzz_1e21_V_per_m2": 0.142, "asymmetry": 0.0, "Vzz_axis": "along c (towards a neighbouring Eu)", "isotope": "35Cl", "quadrupole_coupling_size_MHz": 0.28, "highest_NQR_line_MHz": 0.14}, "Cl3": {"Vzz_1e21_V_per_m2": 1.28, "asymmetry": 0.72, "Vzz_axis": "at right angles to c (towards a neighbouring Eu)", "isotope": "35Cl", "quadrupole_coupling_size_MHz": 2.53, "highest_NQR_line_MHz": 1.37}}}, "ground_state": {"method": "r²SCAN+rVV10", "program": "dft", "energy_above_hull_meV_per_atom": 18, "magnetic_order": "ferromagnetic", "kind_of_order_is_decided_in_this_method": false}, "notes_on_the_results": {"notes": ["By Löwdin's projections, Cl1's p orbital along the axis of Vzz holds 1.79 electrons, and the two across it 1.85 each on average; Cl2's p orbital along the axis of Vzz holds 1.81 electrons, and the two across it 1.85 each on average; Cl3's p orbital along the axis of Vzz holds 1.79 electrons, and the two across it 1.83 each on average. These counts move charge from anions to cations, so they compare only between sites with like neighbours, and to about 0.03 electron. In our tests an imbalance of under 0.2 electron followed the gradient poorly.", "The remaining notes are on the crystal's structure and ground state.", "The magnetic order is undecided, since the lowest states are too close to rank with confidence."]}, "run_times": {"this_property": ["r²SCAN+rVV10 single point with electric field gradients (12 atoms, 100 k-points, spin-polarised): 31 s on 16 vCPUs (Intel Xeon).", "r²SCAN+rVV10 single point (12 atoms, 100 k-points, spin-polarised): 33 s on 16 vCPUs (Intel Xeon).", "Together these used 17 vCPU-minutes."]}}